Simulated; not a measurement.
{"formula": "Mn4NiPd5", "space_group": "C2/m", "property": "relaxed structure and formation energy", "method": {"name": "r²SCAN", "program": "dft", "known_error": "On magnetic metals in our tests, it missed measured formation enthalpies by 0.08 eV per atom and volumes by 2% on average. Its competing phases and elements may have used any of our builds. Put on one zero, their energies agreed within 0.13 meV per atom in nine of ten, but about one magnetic run in fifty ended in another state."}, "notes": ["A learned potential took the relaxation's first steps, and DFT finished it. No distortion of lower symmetry was looked for, except any that an order of spins or orbitals brings, so the crystal may be unstable against one.", "The hull is built from a list of measured and predicted phases of these elements, in the same method. Most of those were relaxed by a learned potential and then loosely by DFT, which in a few left the potential's cell as it was.", "In our tests the cohesive energies of 22 transition metals missed by 0.4 eV per atom on average, and a compound carries its elements' errors in proportion.", "The states at the Fermi level are averaged over about 0.1 eV.", "A label such as Mn1 counts that element's sites, in the structure's order.", "The formation energy is relative to antiferromagnetic δ-Mn (lower in r²SCAN than its usual form), ferromagnetic fcc Ni and fcc Pd (ferromagnetic in r²SCAN, unlike the real metal; the moments lower that metal by about 10 meV per Pd atom).", "Our list of phases has no other structure of this formula, so none was compared.", "r²SCAN can give a metal moments that are too large, or that the real one lacks, and can choose the wrong order.", "r²SCAN's large moments on Mn made several metals' volumes over 5% too large in our tests."], "values": {"formation_energy_eV_per_atom": -0.42, "energy_above_hull_meV_per_atom": 51, "cohesive_energy_eV_per_atom": 4.23, "band_gap_eV": 0.0, "states_at_fermi_level_per_eV_per_atom": 0.37, "unenhanced_sommerfeld_coefficient_mJ_per_K2_per_mol_of_atoms": 0.88, "density_g_per_cm3": 9.41, "volume_Å3_per_atom": 14.31, "magnetic_order": "antiferromagnetic", "kind_of_order_is_decided_in_this_method": true, "net_moment_μB_per_formula_unit": 0.0, "dimensions_of_bonding": 3, "is_polar": false, "nearest_neighbours_Å": {"Mn–Pd": 2.63, "Mn–Ni": 2.64, "Ni–Pd": 2.69}, "neighbours": {"Mn1": "7 Pd at 2.63 to 2.74 Å, 1 Ni at 2.64 Å and 4 Mn (2 at 2.81 and 2 at 2.89 Å) [cuboctahedron]", "Mn2": "8 Pd at 2.64 to 2.77 Å, 2 Ni at 2.71 Å and 2 Mn at 2.81 Å [cuboctahedron]", "Ni": "6 Mn (2 at 2.64 and 4 at 2.71 Å) and 6 Pd (2 at 2.69 and 4 at 2.73 Å) [cuboctahedron]", "Pd1": "2 Ni at 2.69 Å, 4 Mn at 2.69 Å and 6 Pd (2 at 2.75 and 4 at 2.79 Å) [cuboctahedron]", "Pd2": "7 Mn at 2.66 to 2.77 Å and 5 Pd (1 at 2.75, 2 at 2.79 and 2 at 2.83 Å) [cuboctahedron]", "Pd3": "6 Mn (2 at 2.63, 2 at 2.64 and 2 at 2.74 Å), 2 Ni at 2.73 Å and 4 Pd (2 at 2.79 and 2 at 2.83 Å) [cuboctahedron]"}, "shortest_distances_of_other_pairs_Å": {"Ni–Ni": 3.95}, "lowest_mixture_of_other_formulas": [{"formula": "Mn7Pd9", "space_group": "I4/mmm", "share_of_atoms": 0.889, "formation_energy_eV_per_atom": -0.521, "structure_is_from": "the Materials Project"}, {"formula": "Ni", "share_of_atoms": 0.067}, {"formula": "MnNi3", "space_group": "Pm-3m", "share_of_atoms": 0.044, "formation_energy_eV_per_atom": -0.203, "structure_is_from": "the Materials Project"}], "energy_above_that_mixture_meV_per_atom": 51}, "structure": {"cell": {"a": 13.89, "b": 3.953, "c": 5.374, "beta": 104.08}, "sites": [["Mn", "4i", 0.196, 0, 0.1078], ["Mn", "4i", 0.4066, 0, 0.6875], ["Ni", "2a", 0, 0, 0], ["Pd", "2c", 0, 0, 0.5], ["Pd", "4i", 0.2038, 0, 0.6126], ["Pd", "4i", 0.3977, 0, 0.1726]], "relaxed_in": "r²SCAN", "before_relaxation": {"source": "a calculated one from the Alexandria database", "space_group": "C2/m", "cell": {"a": 14.045, "b": 4.076, "c": 5.4, "beta": 107.45}, "sites": [["Mn", "4i", 0.1942, 0, 0.1147], ["Mn", "4i", 0.4104, 0, 0.6794], ["Ni", "2a", 0, 0, 0], ["Pd", "2c", 0, 0, 0.5], ["Pd", "4i", 0.2059, 0, 0.6186], ["Pd", "4i", 0.3929, 0, 0.1613]]}}, "run_times": {"relaxation_and_ground_state": ["The learned potential PET-OMat, first guess at the structure, which DFT may not use (10 atoms): 9 s on 4 vCPUs (AMD EPYC).", "r²SCAN single point (10 atoms, 72 k-points, spin-polarised): 26 s on 4 vCPUs (Intel Xeon).", "r²SCAN single point, 42 runs (spin-polarised): from 6 s (10 atoms, 243 k-points, light settings) to 64 s (20 atoms, 144 k-points, light settings) on 16 vCPUs, summing to 17 min.", "r²SCAN relaxation, 5 runs (spin-polarised): from 12 s (10 atoms, 240 k-points, 5 steps) to 95 s (20 atoms, 140 k-points, 6 steps) on 16 vCPUs, summing to 4.9 min.", "r²SCAN single point with band energies (20 atoms, 324 k-points, bands at 232 k-points, spin-polarised): 2.1 min on 16 vCPUs (Intel Xeon).", "Together these used 6.4 vCPU-hours."]}}